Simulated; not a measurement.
{"formula": "PbMg(BO3)2", "space_group": "R-3", "property": "orbital make-up of the electronic states", "method": {"name": "r²SCAN, with Löwdin's projections of the states", "program": "our DFT code", "known_error": "In our tests on 61 crystals, our DFT code and VASP agreed within 0.05 eV on a centre and 1 point on a share nine times in ten, but another choice of orbitals often changes a share by 10 to 60% of itself, and typically moves a centre by 0.1 eV, or by 0.3 for an early metal's d and 0.7 for a metal's p."}, "notes": ["Our DFT code projects the states on free atoms' orbitals, made orthogonal by Löwdin's method, and our own script averages over energy, so counts and shares are approximate.", "A shell's centre is the mean energy of the middle 80% of its filled states, over all its element's atoms, and its marks are the means around their 10% and 90% points. Its count includes its share of the bonds, so a formally empty shell has one too.", "What a shell has below the lowest energy that is counted, as in the 2s bands of N, O and F, is left out, so its count can be short.", "Energies are from the valence-band top, and states are counted down to −12 eV, or −17 for Pb 6s. A shell may have gaps between its marks, so its centre is a mean and needn't be a level. Weight in a distant band can pull a mark far out, and the centre too.", "The shares of the highest filled and the lowest empty state are means over any states that are degenerate with them. Those within 0.3 eV can differ, since a flatter band nearby can outweigh that state.", "The rest of the states lies in shells that aren't named, such as most elements' outer s, or in no orbital, as between the atoms. Most metals' empty p shells aren't projected on, so their neighbours' counts and shares take in part of that weight.", "These states are calculated without spin–orbit coupling, which would split Pb 6p.", "The remaining notes are on the crystal's structure and ground state.", "The gap in r²SCAN is typically 20 to 30% too narrow, by our tests."], "values": {"filled_shells": {"Pb 6s": {"electrons_per_atom": 1.0, "centre_eV": -7.38, "lower_mark_eV": -8.0, "upper_mark_eV": -3.3}, "Pb 6p": {"electrons_per_atom": 0.9, "centre_eV": -4.14, "lower_mark_eV": -6.0, "upper_mark_eV": -1.7}, "B 2p": {"electrons_per_atom": 1.0, "centre_eV": -4.23, "lower_mark_eV": -5.8, "upper_mark_eV": -2.2}, "O 2p": {"electrons_per_atom": 5.0, "centre_eV": -2.65, "lower_mark_eV": -5.8, "upper_mark_eV": -0.4}}, "shares_within_0.3_eV_of_the_valence_band_top_percent": {"O 2p": 97, "B 2p": 1, "the rest": 2}, "shares_within_0.3_eV_of_the_conduction_band_bottom_percent": {"O 2p": 41, "Pb 6s": 38, "B 2p": 3, "the rest": 18}, "shares_of_the_highest_filled_state_percent": {"O 2p": 97, "B 2p": 1, "the rest": 2}, "shares_of_the_lowest_empty_state_percent": {"O 2p": 38, "Pb 6s": 35, "B 2p": 1, "the rest": 27}}, "structure": {"cell": {"a": 4.799, "c": 15.261}, "sites": [["Pb", "3a", 0, 0, 0], ["Mg", "3b", 0, 0, 0.5], ["B", "6c", 0, 0, 0.2494], ["O", "18f", 0.0134, 0.2932, 0.249]], "relaxed_in": "r²SCAN", "starting_structure": "a calculated one, made by putting other elements into a structure from the Materials Project or the Crystallography Open Database and relaxing it with the learned potential PET-OMat"}, "ground_state": {"method": "r²SCAN", "program": "our DFT code", "energy_above_hull_meV_per_atom": 0, "magnetic_order": "none"}, "run_times": {"this_property": ["Our DFT code, r²SCAN single point with density of states (10 atoms, 6×6×6 k-mesh, 14×14×14 k-mesh for the density of states): 17 s on 16 vCPUs (Intel Xeon)."]}}